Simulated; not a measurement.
{"formula": "CdRh2O4", "space_group": "Fd-3m", "property": "lattice thermal conductivity", "of": {"temperature_K": 600}, "method": {"name": "the phonons' Boltzmann equation with three-phonon, four-phonon and isotope scattering, and wave-like tunnelling between branches, on forces from r²SCAN", "program": "The DFT code, phono3py 4.13 and FourPhonon 1.3, with our own scripts for the force constants", "known_error": "In our test of r²SCAN near 300 K on 44 crystals that are bonded in three dimensions, it lay typically 13% above single crystals' measured values and 50% above polycrystals', and one in ten was off by a factor of 2."}, "notes": ["The conductivity is a mean over directions, for the perfect lattice as it is at 0 K, whether or not that survives to this temperature.", "The force constants were fitted to the forces in 44 randomly displaced supercells, with Born charges found by perturbation theory with r²SCAN.", "The strongest bonds set the cubic forces' share, which says little of a loosely held atom.", "The carriers' medians are weighted by the heat that each mode carries, and that of the free path needn't be the product of the other two. These medians follow whichever modes still carry the heat, so more scattering can raise them.", "Branches are counted from the lowest at each wavevector.", "The phonons' mesh has 729 wavevectors, and a listed mode's share of the heat is that of all its equivalent wavevectors together. The modes nearest Γ also stand for the longer waves that the mesh misses, so their shares, and those of the lowest frequencies, depend on the mesh.", "Tunnelling between branches is in the conductivity, and is left out of the shares of the heat and of the medians.", "The crystal is taken as perfectly ordered, and any mixing of its elements on one kind of site, as in a solid solution, would usually lower the conductivity, and greatly if their masses differ widely.", "Wavevectors q are in the reciprocal axes of the conventional cell.", "The remaining notes are on the crystal's structure and ground state.", "The gap of an oxide of Zn, Cd, In or tetravalent Sn in r²SCAN is often half the real one."], "structure": {"origin_choice": 2, "cell": {"a": 8.795}, "sites": [["Cd", "8a", 0.125, 0.125, 0.125], ["Rh", "16d", 0.5, 0.5, 0.5], ["O", "32e", 0.2679, 0.2679, 0.2679]], "relaxed_in": "r²SCAN", "starting_structure": "a measured one from the Crystallography Open Database"}, "values": {"conductivity_W_per_m_K": 11, "isotopically_pure_conductivity_W_per_m_K": 12, "conductivity_in_100_nm_grains_W_per_m_K": 7.3, "frequency_below_which_heat_is_carried_in_100_nm_grains_cm-1": {"50%": 99, "90%": 263}, "percent_of_heat_by_the_lowest_three_branches_in_100_nm_grains": 52, "lattice_thermal_diffusivity_mm2_per_s": 3.6, "isochoric_heat_capacity_MJ_per_m3_K": 3.15, "heat_carriers": {"median_free_path_nm": 43, "median_speed_km_per_s": 2.8, "median_lifetime_ps": 14, "percent_of_heat_capacity_that_carries_half_the_heat": 1.2}, "frequency_below_which_heat_is_carried_cm-1": {"50%": 68, "90%": 248}, "percent_of_heat_by_frequency_cm-1": {"0 to 50": 37, "50 to 100": 30, "100 to 150": 3, "150 to 200": 11, "200 to 250": 9, "250 to 300": 5, "over 300": 4}, "percent_of_heat_by_branch": {"1": 22, "2": 28, "3": 18, "4": 1, "5": 1, "6": 1, "7 to 42": 30}, "modes_that_carry_the_most_heat": [{"branch": 3, "at": "q = (1/9, 1/9, 1/9)", "equivalent_wavevectors": 8, "frequency_cm-1": 43, "speed_km_per_s": 5.8, "lifetime_ps": 46, "percent_of_heat": 6.9}, {"branch": 2, "at": "q = (1/3, 1/9, 1/9)", "equivalent_wavevectors": 24, "frequency_cm-1": 38, "speed_km_per_s": 2.8, "lifetime_ps": 49, "percent_of_heat": 3.6}, {"branch": 2, "at": "q = (1/9, 1/9, 1/9)", "equivalent_wavevectors": 8, "frequency_cm-1": 17, "speed_km_per_s": 2.4, "lifetime_ps": 130, "percent_of_heat": 3.3}, {"branch": 1, "at": "q = (1/9, 1/9, 1/9)", "equivalent_wavevectors": 8, "frequency_cm-1": 17, "speed_km_per_s": 2.4, "lifetime_ps": 130, "percent_of_heat": 3.3}, {"branch": 2, "at": "q = (2/9, 0, 0)", "equivalent_wavevectors": 6, "frequency_cm-1": 24, "speed_km_per_s": 2.9, "lifetime_ps": 120, "percent_of_heat": 3.2}, {"branch": 1, "at": "q = (2/9, 0, 0)", "equivalent_wavevectors": 6, "frequency_cm-1": 24, "speed_km_per_s": 2.9, "lifetime_ps": 120, "percent_of_heat": 3.2}, {"branch": 3, "at": "q = (1/3, 1/9, 1/9)", "equivalent_wavevectors": 24, "frequency_cm-1": 78, "speed_km_per_s": 5.2, "lifetime_ps": 12, "percent_of_heat": 3.0}, {"branch": 2, "at": "q = (2/9, 2/9, 0)", "equivalent_wavevectors": 12, "frequency_cm-1": 34, "speed_km_per_s": 2.9, "lifetime_ps": 72, "percent_of_heat": 3.0}], "heat_capacity_weighted_anharmonic_linewidth_percent_of_frequency": 1.2, "cubic_forces_at_classical_thermal_displacements_percent_of_harmonic": 20, "four_phonon_percent_of_heat_carrying_phonons_scattering": 8, "tunnelling_percent_of_conductivity": 5}, "ground_state": {"method": "r²SCAN", "program": "dft", "energy_above_hull_meV_per_atom": 0, "magnetic_order": "none"}, "notes_on_the_results": {"notes": ["The conductivity would be 9% higher without four-phonon scattering, and unchanged in the relaxation-time approximation.", "Our own correction for the longest sound waves, which phono3py's mesh samples poorly, gives 11% of the conductivity.", "The grains' walls are taken to scatter every phonon. The conductivity in grains includes 0.49 W/(m K) of tunnelling, which was calculated again with the walls' scattering added to the modes' widths.", "Tunnelling isn't calculated again for the mean values without four-phonon scattering and with one isotope of each element, but is held at 0.53 W/(m K).", "By the fitted force constants, the lowest optical mode at Γ is 122 cm⁻¹, with 97% of its kinetic energy on Cd; and the lowest mode of the waves that double the cell, at L, is 71 cm⁻¹, moving the atoms mostly across the wavevector, with 49% of its kinetic energy on Rh, 35% on Cd and 16% on O. A mode can be low because its atoms are heavy, so these shares needn't show which atom is held most loosely.", "A separate calculation of its harmonic spectrum, by frozen waves, found no imaginary mode at its own wavevectors."]}, "run_times": {"this_property": ["Drawing of randomly displaced supercells: 1 s on 4 vCPUs (Intel Xeon).", "r²SCAN single point, 40 runs: from 13 s (70 atoms, 6 k-points) to 45 s (70 atoms, 3×3×3 k-mesh) on 16 vCPUs, summing to 12 min.", "r²SCAN single point, 8 runs (42 atoms, 12 k-points): 27 to 35 s each on 4 vCPUs (AMD EPYC), summing to 4.1 min.", "r²SCAN DFPT permittivity and Born charges with their ground state (14 atoms, 5×5×5 k-mesh, further k-points of its own for the field's response): 31 s on 16 vCPUs (AMD EPYC).", "phono3py and FourPhonon, phonon Boltzmann transport with three-phonon scattering and randomly sampled four-phonon processes, after a fit of force constants to given forces (14 atoms, 729 three-phonon q-points): 1.9 min on 16 vCPUs (AMD EPYC).", "Together these used 4.1 vCPU-hours."]}}